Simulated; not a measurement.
{"formula": "SrSbO2Te", "space_group": "Cmcm", "property": "Mössbauer parameters", "of": {"nucleus": "121Sb"}, "method": {"name": "r²SCAN", "program": "dft", "known_error": "In our tests its isomer shifts missed 16 measured ones by 0.5 mm/s on average, and its quadrupole couplings missed 83 measured ones of various elements, three of them Sb's, by 10% in the median."}, "notes": ["The parameters are for atoms at rest. Velocities are for the γ ray of 37.13 keV. The coupling is eQVzz, for the ground level's tabulated quadrupole moment Q of −543 mb (Stone, IAEA, INDC(NDS)-0833, 2021).", "The hyperfine field rests on the calculated magnetic order, leaves out its orbital and dipolar parts, and isn't given as a value. At Sb in Pd₂MnSb it was 15% too large (Phys. Rev. C 13, OSTI 7362589).", "The isomer shift is against InSb, from the density at the nucleus by a straight line that is fitted to the measured shifts of 16 sites. In our tests that line put InSb itself at +0.47 mm/s, and not at zero. How well it ranks similar crystals hasn't been tested.", "Spin–orbit coupling is left out, which can move the gradients at and beside Sb and Te. In our tests it moved some heavy elements' by next to nothing, and Bi's in Bi₂Se₃ by over half.", "The gradients are those of the magnetic state, whose order, uneven filling of the orbitals or slight distortion can give a site a gradient or an asymmetry that the structure's symmetry forbids.", "The remaining notes are on the crystal's structure and ground state.", "Where the moments lie on non-metals, the gap in r²SCAN can be far narrower than a hybrid functional's.", "With spin–orbit coupling a gap in r²SCAN is usually too narrow, so it needn't be nearer the real one than the gap without.", "r²SCAN can choose the wrong magnetic order, or give one to a crystal that really has none."], "caution": "The crystal's structure or ground state is in some doubt; see the notes after the results.", "structure": {"cell": {"a": 5.575, "b": 15.137, "c": 5.409}, "sites": [["Sr", "4c", 0, 0.0962, 0.25], ["Sb", "4c", 0, 0.4367, 0.25], ["O", "8e", 0.2727, 0, 0], ["Te", "4c", 0, 0.7508, 0.25]], "relaxed_in": "r²SCAN", "starting_structure": "a calculated one from the Alexandria database"}, "values": {"sites": {"Sb": {"isomer_shift_mm_per_s": -3.48, "quadrupole_coupling_mm_per_s": 12.25, "Vzz_1e21_V_per_m2": -27.9, "asymmetry": 0.22, "Vzz_axis": "along b", "contact_hyperfine_field_T": null}}}, "ground_state": {"method": "r²SCAN", "program": "dft", "energy_above_hull_meV_per_atom": 86, "magnetic_order": "antiferromagnetic"}, "notes_on_the_results": {"notes": ["At Sb the calculation gives a contact hyperfine field of size 0.1 T.", "By Löwdin's projections, Sb's valence shell holds 1.63 s and 1.96 p electrons, of which the p orbital along the axis of Vzz holds 0.88 electrons, and the two across it 0.54 each on average. These counts move charge from anions to cations, so they compare only between sites with like neighbours, and to about 0.03 electron. In our tests such counts followed large changes of a gradient, but not always those of about 10%. In a few test crystals an s electron was worth about −19 mm/s of shift, and a p electron +1.", "The remaining notes are on the crystal's structure and ground state.", "In its magnetic order, a distortion strains the crystal by up to 0.2% and shifts atoms by up to 0.08 Å, which is averaged out in the structure that is given.", "The moments vanish in a run with spin–orbit coupling, so the magnetic order that is given may exist only without it."]}, "run_times": {"this_property": ["r²SCAN single point with electric field gradients (20 atoms, 240 k-points, spin-polarised): 80 s on 16 vCPUs (AMD EPYC).", "r²SCAN single point (20 atoms, 240 k-points, spin-polarised): 1.9 min on 16 vCPUs (AMD EPYC).", "Together these used 51 vCPU-minutes."]}}